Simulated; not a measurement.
{"material": "amorphous Ga₀.₈Y₀.₂O₁.₅ on 4H-SiC", "family": "amorphous insulators on GaN and silicon carbide", "design": {"channel": "4H-SiC", "host": "Ga", "guest": "Y", "share": 0.2, "nitrogen": 0}, "what": "band alignment of amorphous Ga₀.₈Y₀.₂O₁.₅ on 4H-SiC(0001)", "method": "The line-up is the mean of 10 stacks in r²SCAN, and the insulator's edges are the median of 6 vibrating cells in dielectric-dependent PBE0. All were quenched with the learned potential PET-MAD. The channel's edges are HSE06's, with spin–orbit coupling. The code is our DFT code, but for the channel's lattice and spin–orbit shift and the permittivity, which are VASP's. The interfaces are abrupt, with no interlayer. A stack has a gap if r²SCAN gives it over 0.3 eV at its one k-point. The others are averaged in, and the barriers are unsound if they are the majority. The optical permittivity is from r²SCAN in VASP.", "check_against_measurements": {"summary": "Barriers for holes were compared with 18 photoemission values from three groups, mostly of simple oxides on GaN. A change of insulator within one group's values was 0.63 eV off, against 1.03 eV for predicting no change, but among the metal oxides alone it was hardly better than predicting no change. Barriers for electrons failed the same check (1.6 eV off, no better than no change), and oxynitrides, the interface's own dipole and the other properties are unchecked.", "properties": {"barrier for holes": {"bar": "missed, with an error in a change of 0.63 eV, where 0.5 was allowed and predicting no change gives 1.03", "least_change_taken_as_resolved": "0.65 eV"}}, "failed": {"barrier for electrons": "an error in a change of 1.63 eV, against a bar of 0.50 and 1.60 for predicting no change"}}, "known_limit": "Against 12 measured cases on GaN and SiC, ten of this method's conduction edges were within about 0.8 eV, as often high as low. MgO's was about 3 eV too low, and that of an oxide of Al and Ti 1.5 eV too high. So a change in the barrier for electrons between insulators was no better than predicting none.", "caveats": ["By our own rule, a cell is partly crystallised if its cations' strongest Bragg peak is over half a perfect crystal's. Glassy ones have 0.15 to 0.4 of it, and some lie between.", "The hybrid's gaps of these glasses can miss those of real films by about 2 eV either way. Silica's is 9.9 eV against a measured 8.9 (Afanas'ev and Stesmans, 2000), and MgO's barriers on GaN are 2.3 eV for holes and 0.1 for electrons, against a measured 1.2 and 2.8 (Supardan and colleagues, 2019)."], "percent_of_stacks_with_a_gap": 100.0, "channel_gap_ev": 3.137, "values": {"electron_barrier_ev": -0.615, "hole_barrier_ev": 2.385, "insulator_gap_ev": 4.906, "density_g_cm3": 5.031, "optical_permittivity": 3.454}, "standard_errors_of_sampling": {"electron_barrier_ev": 0.084, "hole_barrier_ev": 0.128, "insulator_gap_ev": 0.146, "density_g_cm3": 0.017, "optical_permittivity": 0.016}, "partly_crystallised_but_counted_with_the_rest": {"stacks": "0 of 10", "cells_of_the_glass": "0 of 6"}, "definitions": "The barrier for holes is the channel's valence edge less the insulator's, and that for electrons is the insulator's conduction edge less the channel's. By our own rule, the glass's valence edge passes over one filled level for every 20 anions, which in oxides usually puts it 0.2 to 0.7 eV under the highest, and with nitrogen can put it further. Its conduction edge passes over up to as many empty levels that are spread over fewer than ten atoms.", "run_times": ["r²SCAN and HSE06 on the channel's crystal in our DFT code (8 atoms): 8 s on 16 vCPUs (Intel Xeon).", "melt, quench and vibrations of the glass with PET-MAD, 6 runs (115 atoms): 2,628 to 3,649 s each on 4 vCPUs (AMD EPYC).", "r²SCAN relaxation of the glass in our DFT code, 6 runs (115 atoms): 201 to 495 s each on 16 vCPUs (AMD EPYC).", "levels of the glass in our DFT code, once with HSE06 and twice with dielectric-dependent PBE0, 6 runs (115 atoms): 337 to 720 s each on 16 vCPUs (AMD EPYC, Intel Xeon).", "melt and quench of the insulator on the channel with PET-MAD, 10 runs (290 atoms): 922 to 2,037 s each on 16 vCPUs (AMD EPYC, Intel Xeon).", "r²SCAN relaxation of the stack in our DFT code, 10 runs (386 atoms): 173 to 498 s each on 16 vCPUs (AMD EPYC, Intel Xeon)."]}